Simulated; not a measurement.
{"series": "Loss of H from BHₙI₃₋ₙ as a radical, in the gas", "what_changes": "the number of H ligands, n", "about": "These values are gathered from the members' own records, and the series may have further members that aren't given here. A pair of members is compared in the methods that have both. The methods disagree on it if two put it in opposite orders, each by more than any stated margin, and it's otherwise too close to tell if one is within that margin. Signs are counted likewise. A percentage is null where the mean size is within the margin. Agreement between methods doesn't show that they're right.", "quantities": [{"quantity": "the reaction's enthalpy at 298 K, in kJ/mol", "methods_and_checks": ["Single points, in Gaussian bases, on PBE0-D3(BJ) structures, with shared vibrational and spin–orbit terms. CCSD(T) is in a triple-zeta basis, with MP2's correction to quadruple zeta. A member may never have been made. The check that follows covers only the members that are marked as within it. On 36 measured main-group bond enthalpies (nearly all to H, halogens or alkyls, and none of them to Ga or In), ωB97M-V is off by a mean of 10 kJ/mol (3.1%), and passes the marks that were set beforehand."], "members": [{"member": "BHI2", "ωB97M-V": 430.2, "PBE0-D3(BJ)": 406.2, "r²SCAN-D4": 399.8, "ωB97M(2)": 426.6, "CCSD(T)": 421.6}, {"member": "BH2I", "ωB97M-V": 439.0, "PBE0-D3(BJ)": 416.4, "r²SCAN-D4": 411.6, "ωB97M(2)": 435.5, "CCSD(T)": 431.7}, {"member": "BH3", "ωB97M-V": 444.8, "PBE0-D3(BJ)": 423.9, "r²SCAN-D4": 421.3, "ωB97M(2)": 441.0, "CCSD(T)": 438.9}], "agreement": {"margin": 4.0, "all methods": {"on_each_member's_sign": {"agree": 3, "disagree": 0}, "on_each_pair's_order": {"agree": 3, "disagree": 0}}, "PBE0-D3(BJ) against ωB97M-V": {"on_each_member's_sign": {"agree": 3, "disagree": 0}, "on_each_pair's_order": {"agree": 3, "disagree": 0}, "mean_difference": -22.5, "mean_absolute_difference_as_percent_of_the_mean_size": 5.1, "mean_absolute_difference_in_changes_between_members_as_percent_of_their_mean_size": 21.2}, "r²SCAN-D4 against ωB97M-V": {"on_each_member's_sign": {"agree": 3, "disagree": 0}, "on_each_pair's_order": {"agree": 3, "disagree": 0}, "mean_difference": -27.1, "mean_absolute_difference_as_percent_of_the_mean_size": 6.2, "mean_absolute_difference_in_changes_between_members_as_percent_of_their_mean_size": 47.3}, "ωB97M(2) against ωB97M-V": {"on_each_member's_sign": {"agree": 3, "disagree": 0}, "on_each_pair's_order": {"agree": 3, "disagree": 0}, "mean_difference": -3.63, "mean_absolute_difference_as_percent_of_the_mean_size": 0.8, "mean_absolute_difference_in_changes_between_members_as_percent_of_their_mean_size": 2.1}, "CCSD(T) against ωB97M-V": {"on_each_member's_sign": {"agree": 3, "disagree": 0}, "on_each_pair's_order": {"agree": 3, "disagree": 0}, "mean_difference": -7.27, "mean_absolute_difference_as_percent_of_the_mean_size": 1.7, "mean_absolute_difference_in_changes_between_members_as_percent_of_their_mean_size": 18.5}}}, {"quantity": "the length of the bond that breaks, in Å", "methods_and_checks": ["Relaxed in PBE0-D3(BJ), in the DFT code. On 33 measured gas-phase bond lengths, PBE0-D3(BJ) is off by a mean of 0.009 Å (0.5%), and passes the marks that were set beforehand."], "members": [{"member": "BHI2", "PBE0-D3(BJ)": 1.185}, {"member": "BH2I", "PBE0-D3(BJ)": 1.187}, {"member": "BH3", "PBE0-D3(BJ)": 1.193}]}]}